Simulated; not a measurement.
{"formula": "YZnAlGe2", "space_group": "P3m1", "property": "band gap", "method": {"name": "HSE06, without phonons or spin–orbit coupling", "program": "dft", "known_error": "In our tests HSE06 closed several narrow gaps, of up to 0.3 eV, and an optical one of 0.75 eV. A zero can also be false where the real crystal has a lower symmetry."}, "structure": {"cell": {"a": 4.16, "c": 6.822}, "sites": [["Y", "1a", 0, 0, 0], ["Zn", "1b", "1/3", "2/3", 0.3469], ["Al", "1c", "2/3", "1/3", 0.6173], ["Ge", "1b", "1/3", "2/3", 0.7403], ["Ge", "1c", "2/3", "1/3", 0.2455]], "relaxed_in": "r²SCAN", "starting_structure": "a calculated one, made by putting other elements into a structure from the Materials Project or the Crystallography Open Database and relaxing it with the learned potential PET-OMat"}, "values": {"band_gap_eV": 0.0}, "ground_state": {"method": "r²SCAN", "program": "dft", "energy_above_hull_meV_per_atom": 0, "band_gap_eV": 0.0, "magnetic_order": "none"}, "run_times": {"this_property": ["HSE06 single point with band energies (5 atoms, 196 k-points, bands at 5 k-points): 36 s on 16 vCPUs (AMD EPYC)."]}}